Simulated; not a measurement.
{"formula": "C5H9GdN2O8", "space_group": "C222_1", "property": "effective masses", "method": {"name": "r²SCAN+rVV10 without spin–orbit coupling or phonons, as the bare bands' conductivity masses, averaged over each edge's carriers at 300 K", "program": "The DFT code and BoltzTraP2 26.3.1", "known_error": "We have no test on magnets or on bands as narrow as its electrons' and holes', whose masses depend strongly on the functional, and whose real carriers often hop as small polarons."}, "notes": ["A carrier's mass is the harmonic mean over directions.", "The distance to the next band is the least at one k-point, among the states within 0.1 eV of the edge.", "Spin–orbit coupling on its heavy atoms can change the masses markedly.", "The moments are held in their order, which a real crystal may have lost at 300 K. Another order, even of nearly the same energy, can halve or double a heavy mass.", "Values are capped at 50 mₑ. A heavier mass is only rough, and the interpolation's noise can make it far too light.", "Coordinates of k are in the reciprocal axes of the conventional cell.", "The remaining notes are on the crystal's structure and ground state.", "The gap in r²SCAN+rVV10 is typically 20 to 30% too narrow, by our tests.", "r²SCAN+rVV10 can choose the wrong magnetic order, or give one to a crystal that really has none."], "caution": "Some of these results are doubtful; see the notes after them.", "values": {"electron_mass_mₑ": 20, "electron_masses_by_direction_mₑ": {"along a": 12, "along c": 17, "along b": "over 50"}, "electron_density_of_states_mass_mₑ": 16, "effective_density_of_conduction_states_at_300_K_per_cm3": 1.6e+21, "conduction_bottom_at": "near k = (0.47, 0.33, 0.11)", "distance_to_the_next_conduction_band_of_its_spin_eV": 0.0, "hole_mass_mₑ": 9.5, "hole_masses_by_direction_mₑ": {"along c": 4.5, "along b": 19, "along a": 27}, "hole_density_of_states_mass_mₑ": 9.6, "effective_density_of_valence_states_at_300_K_per_cm3": 7.5e+20, "valence_top_at": "Γ", "distance_to_the_next_valence_band_of_its_spin_eV": 0.01}, "structure": {"cell": {"a": 6.665, "b": 18.621, "c": 8.437}, "sites": [["N", "8c", 0.1391, 0.0605, 0.1672], ["H", "4a", 0.7402, 0, 0], ["H", "4b", 0, 0.1516, 0.25], ["H", "4b", 0, 0.8151, 0.25], ["H", "8c", 0.1572, 0.0061, 0.1726], ["H", "8c", 0.1863, 0.2114, 0.4556], ["H", "8c", 0.2352, 0.0909, 0.1013], ["Gd", "4b", 0, 0.3569, 0.25], ["C", "4a", 0.5745, 0, 0], ["C", "4b", 0, 0.0931, 0.25], ["C", "4b", 0, 0.8743, 0.25], ["C", "8c", 0.2264, 0.2574, 0.5321], ["O", "8c", 0.0155, 0.4498, 0.4317], ["O", "8c", 0.1637, 0.0942, 0.7249], ["O", "8c", 0.1764, 0.3188, 0.4859], ["O", "8c", 0.1808, 0.2551, 0.1585]], "relaxed_in": "r²SCAN+rVV10", "starting_structure": "a measured one from the Crystallography Open Database"}, "ground_state": {"method": "r²SCAN+rVV10", "program": "dft", "energy_above_hull_meV_per_atom": 129, "magnetic_order": "antiferromagnetic", "kind_of_order_is_decided_in_this_method": false}, "notes_on_the_results": {"notes": ["Electrons, whose edge lies at a point near k = (0.47, 0.33, 0.11): 12.3 mₑ along a, 16.6 along c and 170 along b, with a harmonic mean of 20.3. Their density-of-states mass, with all bands and valleys, is 16.2 mₑ. At the edge's own wavevector, the next band of its spin lies 0.04 eV higher. Among the states within 0.1 eV of the edge, that vertical distance falls to zero.", "HSE06 puts the conduction bottom at zone-boundary point k = (0.5, 0.5, 0), so the electrons' masses may differ from these.", "The conduction bottom may be gadolinium's empty 4f level, as it chiefly was in 13 of the 29 crystals with Gd and a gap over 4 eV whose edges we analysed. The electrons' masses then depend strongly on where that level falls, and in one repeat a second code's was nearly three times as heavy.", "The remaining notes are on the crystal's structure and ground state.", "The magnetic order is undecided, since the lowest states are too close to rank with confidence.", "The gap depends on the order: in r²SCAN+rVV10 and on the same k-points, another state, with a net moment of 7.0 μB per formula unit, has a gap that is 0.06 eV narrower."]}, "run_times": {"this_property": ["r²SCAN+rVV10 single point with band energies, 5 runs (50 atoms, 72 k-points, spin-polarised): from 53 s (bands at 1 k-point) to 5.4 min (bands at 320 k-points) on 16 vCPUs (AMD EPYC), summing to 17 min.", "BoltzTraP2, band interpolation and Boltzmann transport (50 atoms, 44 bands, 269 irreducible k-points): 9 s on 4 vCPUs (AMD EPYC).", "Together these used 4.5 vCPU-hours."]}}